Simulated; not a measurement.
{"step": "Al(C2H5)3* → Al(C2H5)2* + C2H5*", "covered_by": "hfac*, 4 in the cell, or 2.2 a nm²", "abbreviations": {"hfac": "hexafluoroacetylacetonate, C5HO2F6"}, "face": "θ-CuAl₂(001)", "about": "Part of a network of reactions for the thermal atomic layer deposition of CuAl2 on itself. The slab was cut from the crystal at rev-vdW-DF2's lattice (a = 6.044, c = 4.870 Å), and is 7.1 Å thick, with its lowest 55% of atoms held and Al outermost. In rev-vdW-DF2 it had the lowest surface energy of 29 endings of 9 low-index faces that aren't polar, each in its smallest cell, at chemical potentials midway between those of the film's equilibria with its two neighbouring solids. In rev-vdW-DF2's tests of this slab with Cl, CO and an adatom, a finer k-mesh than the energies' moved an energy of adsorption by up to 0.07 eV (5.8%), a wider cell (where the site was the same) by 0.02 eV (1.8%), and more held layers by 0.10 eV (8.0%), where the percentages are of those energies' mean size. The film is taken to be this form of the crystal, though it may grow in another, or be amorphous.", "method": "Plane-wave PAW DFT in our DFT code. rev-vdW-DF2 made the structures and vibrations, from starts that learned potentials proposed, and r²SCAN+rVV10, optB88-vdW and RPBE are single points on those structures. optB88-vdW is close kin to rev-vdW-DF2, so their agreement shows little. RPBE has no dispersion, so it binds large fragments too weakly, to the slab and to each other. A star marks what is adsorbed. Energies are electronic, with no zero-point energy unless they say so. PET-MAD ran with D3 dispersion. The slab is Al80Cu30, with its lowest 60 atoms held, in a cell of 1.83 nm² by 27.5 Å, with a dipole correction. Its k-mesh is 2×2 shifted for structures and 3×3 for energies, which are extrapolated from a Gaussian smearing of 0.2 eV. Each energy had a search for lower electronic states. rev-vdW-DF2's also tested for a magnet, and the other methods have spin only where it found one. In a bond or a structure the slab's atoms are marked (s) and the layer's (l), and z is from the slab's highest atom under the layer alone. Atoms count as bonded within 1.22 times the sum of their covalent radii plus 0.1 Å, and hollows of different stacking aren't told apart. Wavenumbers are with the slab held still, so by the reduced mass the stretch of a bond to one of its atoms is too low, by up to about half where that atom is much the lighter. The layer is held still too, so the stretch of a heavy atom's bond to one of its light atoms can be several times too low. The layer's copies are spectators, and whatever the equation names is added to them. Every structure has that same count, which stay whole on the slab but are arranged anew, and its energy is taken against the layer alone, as its own search arranged it, which needn't be the lowest way. What is added can squeeze the spectators into the rest of a small cell, which can cost more than on a wide face at this coverage. Only a metal atom that is added, bare or in a complex, may bond to spectators, and not if one of its ligands is their like. Any other bond to one counts as another species, and so as another step. Whether such a layer would form, or last at a process's temperature, isn't tested here. Each reactant and product is at its lowest found, in a cell of its own with the whole layer. But Al(C2H5)3* was sought by landing the free molecule, so a lower form may lie behind a barrier. A path may pass through such a form, and the values still count from the given one.", "the_layer_alone_in_rev-vdW-DF2": {"copies_by_their_bonds": {"C to 1 Al; O to 1 Al; O to 2 Al": 2, "C to 1 Al; O to 2 Al (×2)": 2}}, "search": "The learned potential PET-MAD began 18 scans and 40 guesses with the bonds half made, tried tops in 80 further arrangements of the spectators, and refined the lowest. DFT tried 3 of its lowest paths, and a lower one may exist. Moves between sites, of the spectators too, are taken to be faster than the step.", "known_errors": ["Against 15 barriers of small molecules on Ru, Rh, Ir and NiAl, derived from measurements (three are those of functionals that match molecular beams, one of them RPBE), the mean absolute error was 0.41 eV (46% of the mean size) in rev-vdW-DF2, 0.50 (55%) in r²SCAN+rVV10, 0.35 (39%) in optB88-vdW and 0.16 (18%) in RPBE. On average rev-vdW-DF2 put the 7 from the gas 0.56 eV (77%) too low, the 5 splittings on the surface 0.29 eV (31%) too low and the 3 recombinations 0.28 eV (22%) too high. In rev-vdW-DF2, 29 differences between them of over 0.2 eV (0.87 on average) were 58% off, and 86% had the right sign. So rev-vdW-DF2 missed our pass mark (0.2 eV and 25%, with differences under 50% off and 85% right in sign). RPBE met it. Trends between faces are barely tested. No measured case had a halogen, a precursor or a large ligand, or was on Mo or a silicide.", "In all 26 whole reactions that were checked against tabulated enthalpies (of metal halides, carbonyls and RuO₄), all four methods put the way from the gaseous precursor to the film too far uphill, by a mean 1.6 to 1.9 eV a molecule (47% to 57% of the mean size). Their spread doesn't show this error, and how it's shared among the steps is unknown.", "That check is of clean faces. Among spectators only two values were checked, water's binding among O on Ru and CO's barrier to burning among O on Rh (with 0.44 of a layer, against the measured 0.5), and the mean absolute error was 0.18 eV (20% of the mean size) in rev-vdW-DF2, 0.33 (37%) in r²SCAN+rVV10, 0.18 (21%) in optB88-vdW and 0.27 (30%) in RPBE. These are too few for a pass.", "A lower arrangement may exist. A fragment that is no step's reactant has seldom had such a start.", "Of 161 random states and tops on covered faces, a search twice as long from another seed found one lower by over 0.1 eV for 29 (18%), by 1.12 eV at most, and only a higher one for 25. It found one for 1 of the 2 that had none.", "In 14 random cases with no spin in the narrower cells, VASP's r²SCAN+rVV10 gave the saddles' heights over their two ends within 0.008 eV of this program's on average (1.0% of their mean size), and 0.04 eV at worst."], "outcome": "On the lowest proposed path DFT couldn't converge this step's saddle, so the barrier is only an estimate, which may be too high or too low. The top is no stationary point: DFT relaxed it with its reacting coordinates held where PET-MAD's path was highest, and with springs on any other bond within the adsorbate that was about to part. ", "top_above_the_reactants_eV": {"clean": {"rev-vdW-DF2": 0.15, "r²SCAN+rVV10": 0.05, "optB88-vdW": 0.23, "RPBE": 0.27}}, "top_above_the_free_molecule_eV": {"clean": {"rev-vdW-DF2": -1.08, "r²SCAN+rVV10": -1.29, "optB88-vdW": -1.07, "RPBE": 0.25}}, "in_rev-vdW-DF2": {"apart": {"Al(C2H5)3*": "no bond to the slab"}, "at_the_top": {"bonds_to_the_slab_Å": {"C9–Al(s)": [2.04]}, "own_bonds_Å": {"Al1–C2": 1.97, "C2–C5": 1.54, "C9–C12": 1.53, "Al1–C16": 1.96, "C16–C19": 1.53}, "bader_charge_e": 0.2, "bader_charges_e": {"Al1": 2.3, "C2": -0.67, "C5": 0.04, "C9": -0.64, "C12": -0.0, "C16": -0.69, "C19": 0.05}, "work_function_eV": {"the_layer_alone": 4.97, "with_it": 4.83}, "wavenumbers_cm-1": "32 39 51 57 96 113 120 125 133 138 173 204 222 223 242 262 290 371 425 540 580 616 638 649 887 897 906 919 941 950 980 991 1014 1104 1184 1196 1199 1219 1223 1348 1369 1370 1390 1395 1410 1434 1439 1449 1451 1459 1460 2886 2894 2906 2911 2931 2933 2938 2941 2959 2971 2976 2984 2991 2996 3016", "to_the_nearest_spectators_Å": ["Al1–O(l) 1.78", "H13–F(l) 2.40", "H20–F(l) 2.67"], "structure_Å": "Al1 0.00 0.00 4.80; C2 1.56 -1.03 5.42; H3 1.34 -2.11 5.38; H4 2.40 -0.89 4.71; C5 2.02 -0.62 6.83; H6 2.30 0.44 6.88; H7 1.23 -0.78 7.58; H8 2.90 -1.20 7.15; C9 1.20 0.90 2.16; H10 1.20 -0.13 2.56; H11 0.31 1.42 2.57; C12 2.48 1.64 2.55; H13 2.43 2.70 2.28; H14 2.68 1.61 3.64; H15 3.37 1.21 2.06; C16 -0.38 1.70 5.69; H17 0.62 2.17 5.79; H18 -0.63 1.41 6.73; C19 -1.39 2.74 5.19; H20 -1.14 3.10 4.18; H21 -1.42 3.63 5.85; H22 -2.41 2.33 5.15; Al(s) 0.79 0.59 0.18; O(l) -1.07 -0.60 3.50; F(l) 2.17 4.99 2.95; F(l) -0.64 5.36 2.86"}}, "notes": ["Al(C2H5)3* is bound differently on the clean face (Al to 2 Al; C to 1 Al), so the two faces' values are of unlike states.", "Some of the clean face's values are from a cell of another width.", "The two faces' tops are bound in unlike ways, so their difference includes a change of path.", "In RPBE the reactant lies above the free molecule at this structure, so barriers and rates from that state mean little there."], "doubts": ["The barrier to getting through the layer from the gas has no estimate here, and may be what limits this step."], "notes_on_the_results": {"doubts": ["The top, with the layer, moves an atom of the slab by about 0.89 Å, so it doesn't simply lie on the face as that was cut."]}, "run_times": ["a search for a fragment's layers with the learned potential PET-MAD (208 atoms): 3,384 s on 16 vCPUs (AMD EPYC).", "anneals by molecular dynamics, and relaxations with a learned potential, and not DFT (166 atoms): 98 s on one shared H100.", "relaxations with a learned potential, and not DFT (166 atoms): 2 s on one shared H100.", "rev-vdW-DF2 relaxation of a slab in our DFT code, 5 runs (166 atoms): 114 to 498 s each on 16 vCPUs (AMD EPYC).", "rev-vdW-DF2 single point on a slab in our DFT code, with a search for lower electronic states, 2 runs (166 atoms): 284 to 302 s each on 16 vCPUs (AMD EPYC, Intel Xeon).", "a search for a fragment's poses with the learned potential PET-MAD (132 atoms): 2,181 s on 16 vCPUs (AMD EPYC).", "a search for a step's saddles with the learned potential PET-MAD, 2 runs (132 to 188 atoms): 1,616 to 5,109 s each on 16 vCPUs (AMD EPYC).", "a search for a fragment's poses among spectators with the learned potential PET-MAD (188 atoms): 2,185 s on 16 vCPUs (AMD EPYC).", "rev-vdW-DF2 search for a saddle and its ends in our DFT code, with the learned potential PET-MAD choosing the steps (188 atoms): 3,595 s on 16 vCPUs (AMD EPYC).", "a run of our DFT code that needed more memory, 2 runs (166 to 188 atoms): 320 to 465 s each on 16 vCPUs (AMD EPYC, Intel Xeon).", "rev-vdW-DF2 single point on a slab in our DFT code, with a search for lower electronic states, 2 runs (166 to 188 atoms): 151 to 349 s each on 32 vCPUs (AMD EPYC, Intel Xeon).", "r²SCAN+rVV10 single point on a slab in our DFT code, with a search for lower electronic states, 2 runs (166 to 188 atoms): 391 to 804 s each on 16 vCPUs (Intel Xeon).", "optB88-vdW single point on a slab in our DFT code, with a search for lower electronic states, 2 runs (166 to 188 atoms): 99 to 150 s each on 16 vCPUs (AMD EPYC, Intel Xeon).", "RPBE single point on a slab in our DFT code, with a search for lower electronic states, 2 runs (166 to 188 atoms): 119 to 142 s each on 16 vCPUs (AMD EPYC, Intel Xeon).", "rev-vdW-DF2 force constants of an adsorbate by finite differences in our DFT code, 4 runs (188 atoms): 1,748 to 3,538 s each on 16 vCPUs (Intel Xeon)."]}